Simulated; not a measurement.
{"formula": "C12H11Br2NO4", "space_group": "P-1", "property": "effective masses", "method": {"name": "r²SCAN+rVV10 without spin–orbit coupling or phonons, as the bare bands' conductivity masses, averaged over each edge's carriers at 300 K", "program": "The DFT code and BoltzTraP2 26.3.1"}, "notes": ["A carrier's mass is the harmonic mean over directions.", "The distance to the next band is the least at one k-point, among the states within 0.1 eV of the edge.", "A density-of-states mass gives the effective density of states at 300 K, and can lie under the conductivity mass where a band isn't parabolic.", "Values are capped at 50 mₑ. A heavier mass is only rough, and the interpolation's noise can make it far too light.", "Coordinates of k are in the reciprocal axes of the conventional cell.", "The remaining notes are on the crystal's structure and ground state.", "In a crystal of molecules, the gap in r²SCAN+rVV10 was typically 35 to 45% narrower than by G₀W₀ in our tests."], "structure": {"cell": {"a": 7.294, "b": 8.749, "c": 10.775, "alpha": 79.33, "beta": 76.13, "gamma": 82.75}, "sites": [["C", "2i", 0.021, 0.355, 0.167], ["C", "2i", 0.1783, 0.5822, 0.8358], ["C", "2i", 0.1907, 0.1665, 0.6574], ["C", "2i", 0.1991, 0.1141, 0.7855], ["C", "2i", 0.2165, 0.0657, 0.5682], ["C", "2i", 0.235, 0.9542, 0.8264], ["C", "2i", 0.2432, 0.8957, 0.9643], ["C", "2i", 0.2545, 0.9081, 0.6102], ["C", "2i", 0.2642, 0.849, 0.7382], ["C", "2i", 0.2958, 0.958, 0.1546], ["C", "2i", 0.4138, 0.522, 0.2429], ["C", "2i", 0.4859, 0.3539, 0.2547], ["H", "2i", 0.0352, 0.3016, 0.2645], ["H", "2i", 0.0674, 0.267, 0.1036], ["H", "2i", 0.1111, 0.4505, 0.1306], ["H", "2i", 0.1662, 0.9104, 0.2137], ["H", "2i", 0.1781, 0.196, 0.8528], ["H", "2i", 0.2134, 0.1098, 0.468], ["H", "2i", 0.2667, 0.5283, 0.2963], ["H", "2i", 0.3229, 0.0613, 0.1876], ["H", "2i", 0.4142, 0.8689, 0.1566], ["H", "2i", 0.4199, 0.5724, 0.1416], ["H", "2i", 0.4998, 0.5898, 0.2787], ["O", "2i", 0.2217, 0.7627, 0.0184], ["O", "2i", 0.2223, 0.4511, 0.8852], ["O", "2i", 0.2766, 0.0085, 0.0226], ["O", "2i", 0.3804, 0.249, 0.292], ["N", "2i", 0.3177, 0.6869, 0.7732], ["Br", "2i", 0.1456, 0.3821, 0.5982], ["Br", "2i", 0.297, 0.7718, 0.487]], "relaxed_in": "r²SCAN+rVV10", "starting_structure": "a measured one from the Crystallography Open Database"}, "values": {"electron_mass_mₑ": 8.4, "electron_masses_by_direction_mₑ": {"at 9° from c": 3.6, "at 11° from the normal to the bc plane": 14, "normal to the ac plane": "over 50"}, "electron_density_of_states_mass_mₑ": 6.6, "effective_density_of_conduction_states_at_300_K_per_cm3": 4.3e+20, "conduction_bottom_at": "zone-boundary point k = (0.5, 0, 0)", "distance_to_the_next_conduction_band_eV": 0.05, "hole_mass_mₑ": 6.2, "hole_masses_by_direction_mₑ": {"at 8° from [1−10]": 3.2, "at 20° from [110]": 6.8, "at 8° from c": 39}, "hole_density_of_states_mass_mₑ": 5.4, "effective_density_of_valence_states_at_300_K_per_cm3": 3.2e+20, "valence_top_at": "zone-boundary point k = (0, 0.5, 0)", "distance_to_the_next_valence_band_eV": 0.01}, "ground_state": {"method": "r²SCAN+rVV10", "program": "dft", "energy_above_hull_meV_per_atom": 272, "magnetic_order": "none"}, "notes_on_the_results": {"notes": ["Electrons, whose edge lies at the zone-boundary point k = (0.5, 0, 0): 3.63 mₑ at 9° from c, 14.2 at 11° from the normal to the bc plane and 76 normal to the ac plane, with a harmonic mean of 8.36. Their density-of-states mass, with all bands and valleys, is 6.64 mₑ. At the edge's own wavevector, the next band lies 0.20 eV higher. Among the states within 0.1 eV of the edge, that vertical distance falls to about 0.05 eV.", "The remaining notes are on the crystal's structure and ground state.", "Its volume ends 6% smaller than in the measured structure from which it began. The calculation leaves out thermal and zero-point expansion."], "on_the_method": {"known_error": "We have no test on crystals of molecules or on bands as narrow as its electrons' and holes', whose masses depend strongly on the functional, and whose real carriers often hop as small polarons."}}, "run_times": {"this_property": ["r²SCAN+rVV10 single point with band energies, 4 runs (60 atoms, 18 k-points): from 11 s (bands at 46 k-points) to 54 s (bands at 320 k-points) on 16 vCPUs (AMD EPYC), summing to 2.4 min.", "BoltzTraP2, band interpolation and Boltzmann transport (60 atoms, 7 bands, 293 irreducible k-points): 7 s on 4 vCPUs (AMD EPYC).", "Together these used 39 vCPU-minutes."]}}